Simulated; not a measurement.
{"formula": "NiMn2O4", "space_group": "Fdd2", "property": "effective masses", "method": {"name": "r²SCAN+U without spin–orbit coupling or phonons, as the bare bands' conductivity masses, averaged over each edge's carriers at 300 K", "program": "The DFT code and BoltzTraP2 26.3.1", "known_error": "We have no test on magnets, whose masses depend strongly on the functional and the U."}, "notes": ["A carrier's mass is the harmonic mean over directions.", "The distance to the next band is the least at one k-point, among the states within 0.1 eV of the edge.", "The moments are held in their order, which a real crystal may have lost at 300 K. Another order, even of nearly the same energy, can halve or double a heavy mass.", "These masses can depend strongly on the U, and with the same U two codes differed by a quarter in one of our tests. Real carriers in such a crystal may hop as small polarons, which are left out.", "Coordinates of k are in the reciprocal axes of the conventional cell.", "The remaining notes are on the crystal's structure and ground state.", "In our tests on oxides, the gap in r²SCAN with a U missed measured ones by 0.5 eV on average, and was about as often too wide as too narrow.", "r²SCAN+U can choose the wrong magnetic order, or give one to a crystal that really has none.", "With a U, an order of the d orbitals can distort a crystal far more than it really does."], "caution": "Some of these results are doubtful; see the notes after them.", "structure": {"cell": {"a": 8.3, "b": 9.401, "c": 7.722}, "sites": [["Ni", "8a", 0, 0, 0], ["Mn", "16b", 0.1169, 0.127, 0.6083], ["O", "16b", 0.0999, 0.115, 0.3594], ["O", "16b", 0.1152, 0.3798, 0.1059]], "relaxed_in": "r²SCAN+U (U = 2.4 eV on Ni and 1.7 eV on Mn)", "starting_structure": "a calculated one from the Materials Project"}, "values": {"electron_mass_mₑ": 1.4, "electron_masses_by_direction_mₑ": {"along c": 0.93, "along a": 1.2, "along b": 5.1}, "electron_density_of_states_mass_mₑ": 2.5, "effective_density_of_conduction_states_at_300_K_per_cm3": 9.8e+19, "conduction_bottom_at": "near k = (0.97, 0.48, 0)", "distance_to_the_next_conduction_band_of_its_spin_eV": 0.02, "hole_mass_mₑ": 3.0, "hole_masses_by_direction_mₑ": {"along b": 1.6, "along a": 3.2, "along c": 15}, "hole_density_of_states_mass_mₑ": 8.5, "effective_density_of_valence_states_at_300_K_per_cm3": 6.2e+20, "valence_top_at": "near k = (0.6, 0.38, 0.07)", "distance_to_the_next_valence_band_of_its_spin_eV": 0.18}, "ground_state": {"method": "r²SCAN+U", "program": "dft", "energy_above_hull_meV_per_atom": 68, "magnetic_order": "antiferromagnetic"}, "notes_on_the_results": {"notes": ["The gap of these bands, 1.49 eV, is well under HSE06's, 2.87, but HSE06 can overstate the gaps of such compounds, so either may be the nearer.", "The remaining notes are on the crystal's structure and ground state.", "The crystal's relaxation began in space group I4_1/amd with 14 atoms in the primitive cell, and didn't keep that symmetry.", "The crystal lies 68 meV per atom above another structure of this formula, one built by analogy with a form of NiAl₂O₄, in space group P4_122."]}, "run_times": {"this_property": ["r²SCAN+U single point with band energies, 6 runs (14 atoms, 256 k-points, spin-polarised): from 15 s (bands at 2 k-points) to 59 s (bands at 320 k-points) on 16 vCPUs (AMD EPYC), summing to 4.3 min.", "BoltzTraP2, band interpolation and Boltzmann transport (14 atoms, 8 bands, 624 irreducible k-points): 10 s on 4 vCPUs (AMD EPYC).", "Together these used 70 vCPU-minutes."]}}